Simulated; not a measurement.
{"formula": "La3AlC", "space_group": "Pm-3m", "property": "shifts of the vibrations at Γ with pressure", "method": {"name": "harmonic modes at Γ, from force constants by perturbation theory in r²SCAN, in cells with 2% less and more volume, with the shape and atoms relaxed", "program": "The DFT code, with our own scripts for the modes and their slopes", "known_error": "In our only test on a metal, Sb, the slope was nearly twice the measured one, while in 14 insulators without moments, half of 62 measured slopes, all under 10 cm⁻¹ per GPa, were met within 0.4."}, "notes": ["A Grüneisen parameter is −d ln ν/d ln V, and a slope is that times the frequency over the bulk modulus, both at zero pressure and 0 K.", "A line whose frequency is imaginary or zero is given no shift.", "In our tests, two codes' Grüneisen parameters differed by up to 0.15 for lines above 170 cm⁻¹, and mostly by up to 0.4 for those from 90 to 150, and none under 90 was compared. For a line near 90 cm⁻¹ that pressure softens fast, they were −5.9 and −4.4.", "A negative frequency is an imaginary one.", "The k-points can move a metal's low modes far: in our tests a denser mesh raised one by half in one metal, and made a large imaginary one real in another."], "caution": "Some of these results are doubtful; see the notes after them.", "structure": {"cell": {"a": 5.219}, "sites": [["La", "3c", 0, 0.5, 0.5], ["Al", "1a", 0, 0, 0], ["C", "1b", 0.5, 0.5, 0.5]], "relaxed_in": "r²SCAN", "starting_structure": "a calculated one from the Materials Project"}, "values": {"highest_mode_slope_cm-1_per_GPa": null, "highest_mode_gruneisen_parameter": null, "least_gruneisen_parameter_of_modes_from_50_cm-1": null, "modes": [{"frequency_cm-1": -261, "symmetry": "T1u", "allowed_in": "infrared", "gruneisen_parameter": null, "slope_cm-1_per_GPa": null, "kinetic_energy_and_motion": "C 96%; stretches La–C"}, {"frequency_cm-1": -51, "symmetry": "T2u", "allowed_in": "neither Raman nor infrared", "gruneisen_parameter": null, "slope_cm-1_per_GPa": null, "kinetic_energy_and_motion": "La 100%"}, {"frequency_cm-1": 117, "symmetry": "T1u", "allowed_in": "infrared", "gruneisen_parameter": null, "slope_cm-1_per_GPa": null, "kinetic_energy_and_motion": "Al 71%, La 29%"}, {"frequency_cm-1": 137, "symmetry": "T1u", "allowed_in": "infrared", "gruneisen_parameter": null, "slope_cm-1_per_GPa": null, "kinetic_energy_and_motion": "La 76%, Al 23%"}], "bulk_modulus_GPa": 58}, "ground_state": {"method": "r²SCAN", "program": "dft", "energy_above_hull_meV_per_atom": 37, "magnetic_order": "none"}, "notes_on_the_results": {"notes": ["In frozen waves, with the same functional and other k-points, the mode nearest to the one at 261i cm⁻¹ lies at 249i, so that frequency is doubtful.", "If it's really a metal, free electrons largely hide the infrared lines.", "An imaginary frequency means that in r²SCAN the crystal would distort along that vibration. Moving the atoms along the vibration at 261i cm⁻¹ would lower the space group to P4mm, R3m or Amm2, or further, depending on how its components are combined.", "No shift counts as a value, since the structure is unstable as calculated.", "Its harmonic spectrum, by frozen waves, has a mode of 249i cm⁻¹ at Γ, so the crystal may distort at 0 K, and all of this is for the undistorted structure."]}, "run_times": {"this_property": ["r²SCAN relaxation in a fixed cell, 3 runs (5 atoms, 686 k-points, 1 step): 9 to 10 s each on 4 vCPUs (AMD EPYC), summing to 29 s.", "r²SCAN DFPT Γ-point phonons with their ground state, 3 runs (5 atoms, 686 k-points): 73 to 95 s each on 16 vCPUs (AMD EPYC), summing to 4.1 min.", "Together these used 68 vCPU-minutes."]}}